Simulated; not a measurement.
{"formula": "UAs2", "space_group": "P4/nmm", "property": "an error bar on a formation energy", "method": {"name": "BEEF-vdW's ensemble, starting from the crystal as relaxed in r²SCAN", "program": "VASP 6.6.1", "settings": {"compare": "elements"}, "run_in": "BEEF-vdW", "as_run": ["Energies in BEEF-vdW, by VASP. Each spread is one standard deviation over its ensemble of functionals, with the structures and densities held.", "The crystal was relaxed again in BEEF-vdW, from its ground state's magnetic order, and its volume grew by 0.9%."], "by_quantity": ["formation energy: BEEF-vdW, with its ensemble's spread"], "in_general": "The crystal, its elements and competing phases are relaxed in BEEF-vdW, which has an ensemble of variants (Wellendorff et al., 2012). All variants are GGAs with the same dispersion, so their spread misses shared errors. Of our 124 nonmagnetic compounds, 65% had a measured enthalpy within one spread. BEEF-vdW's formation enthalpies averaged 0.18 eV per atom too shallow for insulators, 0.12 for carbides, nitrides and borides, and about right for intermetallics. VASP gives the energies, their parts, forces and stresses, and ASE makes the ensemble's members from the parts. Our own scripts step the structures to their minima, take differences between phases, and work out the members' spread and shares."}, "notes": ["Energies in BEEF-vdW, by VASP. Each spread is one standard deviation over its ensemble of functionals, with the structures and densities held.", "It wasn't set against any competing phase.", "All the ensemble's functionals are GGAs, so its spread leaves out what a U or exact exchange would do to d or f electrons with moments. Our 124 test compounds had no moments."], "structure": {"origin_choice": 2, "cell": {"a": 3.987, "c": 8.269}, "sites": [["U", "2c", 0.25, 0.25, 0.2823], ["As", "2a", 0.75, 0.25, 0], ["As", "2c", 0.25, 0.25, 0.6387]], "relaxed_in": "r²SCAN", "starting_structure": "a measured one from the Crystallography Open Database"}, "values": {"formation_energy_in_BEEF-vdW_in_eV_per_atom": -0.69, "spread_of_the_formation_energy_over_BEEF-vdW's_ensemble_in_eV_per_atom": 0.181}, "notes_on_the_results": {"notes": ["The crystal was relaxed again in BEEF-vdW, from its ground state's magnetic order, and its volume grew by 0.9%.", "Formation energy: −0.690 eV per atom, with a spread of 0.181, from α-U (space group Cmcm) and grey As (space group R-3m)."], "on_the_method": {"uncertainty_of_the_calculation": {"formation energy": "0.18 eV per atom"}}}, "run_times": {"this_calculation": ["VASP, BEEF-vdW single point, 2 runs (12 atoms, spin-polarised): 99 s (24 k-points, light settings) and 9.7 min (192 k-points) on 16 vCPUs.", "The learned potential PET-OMat, finite-difference Hessian to precondition DFT's relaxation, 2 runs (12 atoms): 8 to 9 s each on 4 vCPUs (AMD EPYC).", "VASP, BEEF-vdW relaxation, 2 runs (12 atoms, spin-polarised): 14 min (72 k-points, 4 steps) and 47 min (192 k-points, 3 steps) on 16 vCPUs (AMD EPYC).", "VASP, BEEF-vdW single point with its error ensemble, 3 runs: from 17 s (2 atoms, 320 k-points) to 15 min (12 atoms, 192 k-points, spin-polarised) on 16 vCPUs (AMD EPYC), summing to 16 min.", "Together these used 24 vCPU-hours."]}}